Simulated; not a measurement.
{"formula": "YBiRu2O7", "space_group": "Imma", "property": "band gap and magnetic moments under pressure", "method": {"name": "r²SCAN, from cells of slightly less and more volume with the shape and atoms relaxed, at 0 K", "program": "dft", "known_error": "In our tests of r²SCAN on nine mostly stiff crystals without moments, the gap's dE/d ln V was on average 1.0 eV from the measured one and its dE/dP 7 meV per GPa, though a soft crystal's error per GPa can be many times that, and those tests say nothing of a magnet's slopes."}, "notes": ["The remaining notes are on the crystal's structure and ground state.", "The ground state's band edges weren't searched for again with spin–orbit coupling, so its gap with that may be too wide. The ground state's two gaps alone don't show whether spin–orbit coupling has inverted the bands.", "The magnetic orders were compared without spin–orbit coupling, which is strong on Ru, and can change which is lowest.", "r²SCAN can choose the wrong magnetic order, or give one to a crystal that really has none."], "caution": "Some of these results are doubtful; see the notes after them.", "values": {"gap_slope_with_pressure_meV_per_GPa": -10.0, "gap_slope_with_log_volume_eV": 1.88, "least_direct_gap_slope_with_log_volume_eV": 1.11, "log_moment_slope_with_log_volume": 0.63, "hydrostatic_bulk_modulus_GPa": 188}, "structure": {"cell": {"a": 7.214, "b": 7.27, "c": 10.26}, "sites": [["Y", "4a", 0, 0, 0], ["Bi", "4c", 0.25, 0.25, 0.25], ["Ru", "4b", 0, 0, 0.5], ["Ru", "4d", 0.25, 0.25, 0.75], ["O", "4e", 0, 0.25, 0.1168], ["O", "4e", 0, 0.25, 0.4214], ["O", "4e", 0, 0.25, 0.8336], ["O", "16j", 0.2101, 0.0437, 0.6234]], "relaxed_in": "r²SCAN", "starting_structure": "a calculated one from the Materials Project"}, "ground_state": {"method": "r²SCAN", "program": "dft", "energy_above_hull_meV_per_atom": 7, "band_gap_eV": 0.13, "band_gap_with_spin_orbit_eV": 0.05, "magnetic_order": "antiferromagnetic"}, "notes_on_the_results": {"notes": ["With 1% less and more volume (steps of 0.01 in ln V), and the shape and atoms relaxed, in the same magnetic order, the pressure changes by +1.94 and −1.82 GPa, which is a bulk modulus of 188 GPa. Each 1% of volume changes a by 0.33%, b by 0.34% and c by 0.32%.", "The r²SCAN gap changes by −18 meV when squeezed and by +19 meV when stretched, so dE/d ln V is 1.88 eV and dE/dP is −10.0 meV per GPa.", "The least direct gap changes by −11 meV when squeezed and by +12 meV when stretched, so its dE/d ln V is 1.11 eV and its dE/dP is −5.9 meV per GPa.", "The integral of the spin density's size, which is 0.30 μB per atom, changes by −0.67% when squeezed and by +0.59% when stretched, so d ln m/d ln V is 0.63.", "Spin–orbit coupling more than halves the gap in r²SCAN, so these values, which leave it out, may be far off.", "The remaining notes are on the crystal's structure and ground state.", "In its magnetic order, a distortion shifts atoms by up to 0.09 Å, which is averaged out in the structure that is given.", "Without a U, the gap in r²SCAN of a compound with moments on an open d shell can be several times too narrow."]}, "run_times": {"this_property": ["r²SCAN relaxation in a fixed cell, 6 runs (44 atoms, 72 k-points, spin-polarised): from 65 s (1 step) to 5.2 min (7 steps) on 16 vCPUs (Intel Xeon), summing to 19 min.", "r²SCAN single point with band energies, 3 runs (44 atoms, 72 k-points, bands at 75 k-points, spin-polarised): 2.4 to 3.3 min each on 16 vCPUs (Intel Xeon), summing to 8.9 min.", "Together these used 7.4 vCPU-hours."]}}